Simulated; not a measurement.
{"formula": "Sc3Hf2In3", "space_group": "Immm", "property": "orbital make-up of the electronic states", "method": {"name": "r²SCAN, with Löwdin's projections of the states", "program": "our DFT code", "known_error": "In our tests on 61 crystals, our DFT code and VASP agreed within 0.05 eV on a centre and 1 point on a share nine times in ten, but another choice of orbitals often changes a share by 10 to 60% of itself, and typically moves a centre by 0.1 eV, or by 0.3 for an early metal's d and 0.7 for a metal's p."}, "notes": ["Our DFT code projects the states on free atoms' orbitals, made orthogonal by Löwdin's method, and our own script averages over energy, so counts and shares are approximate.", "A shell's centre is the mean energy of the middle 80% of its filled states, over all its element's atoms, and its marks are the means around their 10% and 90% points. Its count includes its share of the bonds, so a formally empty shell has one too.", "Energies are from the Fermi level, and states are counted down to −17 eV. A shell may have gaps between its marks, so its centre is a mean and needn't be a level. Weight in a distant band can pull a mark far out, and the centre too.", "Densities of states are of both spins, and are converged to about 5%, except beside narrow peaks and in dips. Those at the Fermi level are averaged over about 0.1 eV, so beside a steep edge they take in its tail.", "The rest of the states lies in shells that aren't named, such as most elements' outer s, or in no orbital, as between the atoms. Most metals' empty p shells aren't projected on, so their neighbours' counts and shares take in part of that weight.", "The d shell of Sc is wide enough to take in part of the neighbours' states, so its weight in the filled states and at the Fermi level can be too high.", "These states are calculated without spin–orbit coupling, which would split Hf 5d and In 5p."], "caution": "The crystal's structure or ground state is in some doubt; see the notes after the results.", "values": {"filled_shells": {"Sc 3d": {"electrons_per_atom": 1.8, "centre_eV": -1.41, "lower_mark_eV": -4.6, "upper_mark_eV": -0.2}, "Hf 5d": {"electrons_per_atom": 3.0, "centre_eV": -1.44, "lower_mark_eV": -3.8, "upper_mark_eV": -0.3}, "In 5s": {"electrons_per_atom": 1.2, "centre_eV": -6.0, "lower_mark_eV": -7.7, "upper_mark_eV": -3.0}, "In 5p": {"electrons_per_atom": 2.5, "centre_eV": -2.43, "lower_mark_eV": -5.6, "upper_mark_eV": -0.6}}, "states_at_the_fermi_level_per_eV_per_atom": 0.62, "mean_states_per_eV_per_atom_in_ranges_from_the_fermi_level": {"−1.5 to 0 eV": 0.82, "−0.3 to 0 eV": 0.84, "0 to 0.3 eV": 0.63, "0 to 1.5 eV": 0.92}, "shares_at_the_fermi_level_percent": {"Sc 3d": 51, "Hf 5d": 29, "In 5p": 12, "In 5s": 1, "the rest": 6}, "states_at_the_fermi_level_per_eV_per_atom_of_its_element": {"Sc 3d": 0.84, "Hf 5d": 0.72, "In 5s": 0.018, "In 5p": 0.2}}, "structure": {"cell": {"a": 3.491, "b": 4.995, "c": 20.549}, "sites": [["Sc", "2a", 0, 0, 0], ["Sc", "4j", 0.5, 0, 0.3742], ["Hf", "4i", 0, 0, 0.2483], ["In", "2c", 0.5, 0.5, 0], ["In", "4j", 0.5, 0, 0.128]], "relaxed_in": "r²SCAN", "starting_structure": "a calculated one from the Alexandria database"}, "ground_state": {"method": "r²SCAN", "program": "our DFT code", "energy_above_hull_meV_per_atom": 62, "magnetic_order": "antiferromagnetic"}, "notes_on_the_results": {"notes": ["Within 1.5 eV of the Fermi level the density of states, per eV and atom and averaged over about 0.1 eV, is highest (1.26) at the upper end of that range. Within 1.5 eV of the Fermi level it is lowest (0.59) at +0.30 eV.", "The remaining notes are on the crystal's structure and ground state.", "Only some starts reach its moments, and DFT often gives such a metal moments that the real one lacks, so this one's may not be real."]}, "run_times": {"this_property": ["Our DFT code, r²SCAN single point with density of states, 2 runs (16 atoms, 320 k-points, 1,960-point k-mesh for the density of states, spin-polarised): 2.4 to 8.1 min each on 16 vCPUs."]}}